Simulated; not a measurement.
{"formula": "Na4LiCl5", "space_group": "C2/m", "property": "orbital make-up of the electronic states", "method": {"name": "r²SCAN, with Löwdin's projections of the states", "program": "our DFT code", "known_error": "In our tests on 61 crystals, our DFT code and VASP agreed within 0.05 eV on a centre and 1 point on a share nine times in ten, but another choice of orbitals often changes a share by 10 to 60% of itself, and typically moves a centre by 0.1 eV, or by 0.3 for an early metal's d and 0.7 for a metal's p."}, "notes": ["Our DFT code projects the states on free atoms' orbitals, made orthogonal by Löwdin's method, and our own script averages over energy, so counts and shares are approximate.", "A shell's centre is the mean energy of the middle 80% of its filled states, over all its element's atoms, and its marks are the means around their 10% and 90% points. Its count includes its share of the bonds, so a formally empty shell has one too.", "Energies are from the valence-band top, and states are counted down to −17 eV. A shell may have gaps between its marks, so its centre is a mean and needn't be a level. Weight in a distant band can pull a mark far out, and the centre too.", "The shares of the highest filled and the lowest empty state are means over any states that are degenerate with them. Those within 0.3 eV can differ, since a flatter band nearby can outweigh that state.", "The remaining notes are on the crystal's structure and ground state.", "The gap of a halide in r²SCAN is typically 25 to 35% too narrow, by our tests."], "caution": "Some of these results are doubtful; see the notes after them.", "values": {"filled_shells": {"Cl 3p": {"electrons_per_atom": 5.8, "centre_eV": -0.87, "lower_mark_eV": -1.8, "upper_mark_eV": -0.2}}, "shares_within_0.3_eV_of_the_valence_band_top_percent": {"Cl 3p": 99, "the rest": 1}, "shares_within_0.3_eV_of_the_conduction_band_bottom_percent": {"Cl 3p": 2, "the rest": 98}, "shares_of_the_highest_filled_state_percent": {"Cl 3p": 100}, "shares_of_the_lowest_empty_state_percent": {"the rest": 100}}, "structure": {"cell": {"a": 12.95, "b": 3.893, "c": 9.571, "beta": 119.52}, "sites": [["Na", "4i", 0.1981, 0, 0.8042], ["Na", "4i", 0.3978, 0, 0.6003], ["Li", "2a", 0, 0, 0], ["Cl", "2c", 0, 0, 0.5], ["Cl", "4i", 0.1961, 0, 0.2902], ["Cl", "4i", 0.4069, 0, 0.0935]], "relaxed_in": "r²SCAN", "starting_structure": "a calculated one from the Alexandria database"}, "ground_state": {"method": "r²SCAN", "program": "our DFT code", "energy_above_hull_meV_per_atom": 11, "magnetic_order": "none"}, "notes_on_the_results": {"notes": ["The rest of the states lies in shells that aren't named, such as most elements' outer s, or in no orbital, as between the atoms. At the conduction-band bottom it is so large that the named shells are a poor description. Most metals' empty p shells aren't projected on, so their neighbours' counts and shares take in part of that weight."]}, "run_times": {"this_property": ["Our DFT code, r²SCAN single point with density of states (10 atoms, 7×7×7 k-mesh, 16×16×16 k-mesh for the density of states): 62 s on 16 vCPUs (Intel Xeon)."]}}